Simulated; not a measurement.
{"formula": "Sr2ZnRhO6", "space_group": "P2_1/c", "property": "lattice thermal conductivity", "of": {"temperature_K": 600}, "method": {"name": "the phonons' Boltzmann equation with three-phonon, four-phonon and isotope scattering but none by spins, and wave-like tunnelling between branches, on forces from r²SCAN", "program": "The DFT code, phono3py 4.13 and FourPhonon 1.3, with our own scripts for the force constants", "known_error": "In our tests near 300 K, some in PBEsol, crystals that were too anharmonic for this method or had imaginary modes came out at 0.3 to 4 times the measured value."}, "notes": ["The crystal is taken as perfectly ordered, and any mixing of its elements on one kind of site, as in a solid solution, would usually lower the conductivity, and greatly if their masses differ widely.", "An element's sites are numbered in the order in which the structure lists them.", "Wavevectors q are in the reciprocal axes of the conventional cell.", "The remaining notes are on the crystal's structure and ground state.", "r²SCAN can choose the wrong magnetic order, or give one to a crystal that really has none."], "caution": "Some of these results are doubtful; see the notes after them.", "values": {"conductivity_W_per_m_K": null}, "structure": {"cell": {"a": 5.596, "b": 5.562, "c": 9.65, "beta": 125.36}, "sites": [["Sr", "4e", 0.2528, 0.0212, 0.7498], ["Zn", "2a", 0, 0, 0], ["Rh", "2d", 0.5, 0, 0.5], ["O", "4e", 0.2047, 0.0048, 0.2582], ["O", "4e", 0.2622, 0.7168, 0.0281], ["O", "4e", 0.3124, 0.2314, 0.0275]], "relaxed_in": "r²SCAN", "starting_structure": "a calculated one from the Alexandria database"}, "ground_state": {"method": "r²SCAN", "program": "dft", "energy_above_hull_meV_per_atom": 0, "magnetic_order": "antiferromagnetic"}, "notes_on_the_results": {"notes": ["The conductivity isn't settled, since at 600 K the calculated widths of its phonons are on average 9.0% of their frequencies, and we trust this perturbation theory only up to 8%. The fitted force constants give no imaginary phonon.", "The solution itself came to 1.58 W/(m K), as a mean over directions. That and the figures below may be far off, and count as no values. In our tests, crystals that were too anharmonic mostly came out at 0.4 to 0.9 times their measured conductivities, but CuI at 4 times. The force constants were fitted to the forces in 36 randomly displaced supercells, without the long-range forces of Born charges, which couldn't be calculated.", "By direction, the solution came to 1.64 W/(m K) along a, 1.53 along b and 1.60 along c, and its principal values are 1.53, 1.57 and 1.64. The lowest lies along b.", "The forces are those of the antiferromagnetic state that was calculated, at 0 K. Its spins then have less symmetry than the crystal, so the fit averages the force constants over their domains, and misses the harmonic forces by 3.7%. Heat that the spins carry is left out, and so is their scattering of phonons. That scattering would lower the lattice's part, above all where the spins are disordered. In our test at 300 K, MnF₂, MnO and MnTe, and NiO and Fe₂O₃ with a U, came out at 0.7 to 1.4 times their measured conductivities, but Cr₂O₃ at 3.4 times.", "The heat capacity is 3.21 MJ/(m³ K). In displacements as large as classical thermal motion's, the cubic forces are 26% of the harmonic ones. The strongest bonds set that figure, which says little of a loosely held atom. Over all the modes, most of which carry little heat, the phonons' widths are on average 9.0% of their frequencies. Four-phonon collisions make 18% of the scattering of those that carry the heat.", "Half of the heat is carried by phonons below 72 cm⁻¹, and nine tenths below 531, in a spectrum that reaches 704. Half is carried by free paths of over 2.2 nm, in modes that hold 1.8% of the heat capacity. Half is carried by phonons that are faster than 2.7 km/s, and half by those that live longer than 1.1 ps. These medians follow whichever modes still carry the heat, so more scattering can raise them.", "By frequency, in steps of 100 cm⁻¹ from zero, the shares of the heat are 58, 20, 3, 3, 3 and 9%, with 3% above 600. By branch, counted from the lowest at each wavevector, the first 6 carry 14, 23, 17, 1, 2 and 1%, and the other 54 together 42%.", "These are the 8 modes with the largest shares of the heat on this mesh of 405 wavevectors, each with its number of equivalent wavevectors, its frequency, speed and lifetime, and their joint share: branch 3 at q = (1/9, 0, −1/5), ×2, 48 cm⁻¹, 6.1 km/s, 6.7 ps, 4.2%; branch 3 at q = (1/9, 0, 0), ×2, 49 cm⁻¹, 5.8 km/s, 6.0 ps, 3.6%; branch 3 at q = (0, 1/9, 0), ×2, 38 cm⁻¹, 5.5 km/s, 6.2 ps, 2.8%; branch 2 at q = (0, 0, 1/5), ×2, 27 cm⁻¹, 3.2 km/s, 11 ps, 2.0%; branch 2 at q = (0, 1/9, 0), ×2, 21 cm⁻¹, 3.1 km/s, 12 ps, 1.7%; branch 2 at q = (1/9, 1/9, −1/5), ×4, 30 cm⁻¹, 3.0 km/s, 6.1 ps, 1.5%; branch 2 at q = (1/9, 1/9, 0), ×4, 32 cm⁻¹, 3.0 km/s, 5.3 ps, 1.4%; branch 3 at q = (0, 0, 1/5), ×2, 48 cm⁻¹, 5.2 km/s, 2.8 ps, 1.3%. The modes nearest Γ also stand for the longer waves that the mesh misses, so their shares, and those of the lowest frequencies, depend on the mesh. The four-phonon rates are sampled at random, so the lifetime and share of a mode that is scattered mostly that way can be far off.", "It would be 13% higher without four-phonon scattering, the same with one isotope of each element, and the same by relaxation times, which treat every collision as resisting the flow. Tunnelling between modes gives 42% of it, or 0.66 W/(m K), which is left out of the shares of the heat above. Our own correction for the longest sound waves, which phono3py's mesh samples poorly, gives 7% of the conductivity. In grains of 100 nm, whose walls scatter every phonon, it is 1.50 W/(m K), or 95% as much. That includes 0.66 W/(m K) of tunnelling, which was calculated again with the walls' scattering added to the modes' widths. Of the heat in those grains, tunnelling aside, half is carried below 83 cm⁻¹ and nine tenths below 536, and the lowest three branches carry 49%. With tunnelling, the conductivity within such a grain is 1.54 W/(m K) along a, 1.46 along b and 1.51 along c. Tunnelling isn't calculated again for the mean values without four-phonon scattering and with one isotope of each element, but is held at 0.66 W/(m K).", "By the fitted force constants, the lowest optical mode at Γ is 80 cm⁻¹, moving the atoms mostly along b, with 74% of its kinetic energy on Sr and 26% on O (13% on O3 and 13% on O2); and the lowest mode of the waves that double the cell, at q = (0, 0, 1/2), is 54 cm⁻¹, moving the atoms mostly along b, with 49% of its kinetic energy on Sr, 26% on O (12% on O3 and 12% on O2), 14% on Rh and 10% on Zn. A mode can be low because its atoms are heavy, so these shares needn't show which atom is held most loosely.", "At 600 K its phonons are strongly damped. Heat then also shifts their frequencies, which is left out, and can change the value by a third or more.", "A separate calculation of its harmonic spectrum, by frozen waves, found no imaginary mode at its own wavevectors.", "The remaining notes are on the crystal's structure and ground state.", "Without a U, the gap in r²SCAN of a compound with moments on an open d shell can be several times too narrow.", "The ground state leaves out spin–orbit coupling, which is strong on Rh, and can change or remove the moments, and with them the order and any gap."]}, "run_times": {"this_property": ["Drawing of randomly displaced supercells: 3 s on 4 vCPUs (AMD EPYC).", "r²SCAN single point, 40 runs (spin-polarised): from 2.3 min (120 atoms, 18 k-points) to 8.5 min (200 atoms, 18 k-points) on 16 vCPUs (AMD EPYC), summing to 3.3 h.", "PBEsol+U single point, 8 runs (40 atoms, spin-polarised): from 13 s (16 k-points) to 84 s (128 k-points) on 16 vCPUs (AMD EPYC), summing to 3.8 min.", "PBEsol+U search for the lowest filling of the orbitals (40 atoms, 8 k-points, spin-polarised, light settings): 96 s on 4 vCPUs (AMD EPYC).", "PBEsol+U relaxation (40 atoms, 36 k-points, spin-polarised, 5 steps): 53 s on 16 vCPUs (AMD EPYC).", "PBEsol+U single point with band energies, 2 runs (40 atoms, 90 k-points, spin-polarised): 58 s (bands at 31 k-points) and 2.0 min (bands at 175 k-points) on 16 vCPUs (AMD EPYC).", "phono3py and FourPhonon, phonon Boltzmann transport with three-phonon scattering and randomly sampled four-phonon processes, after a fit of force constants to given forces (20 atoms, 405 three-phonon q-points): 7.5 min on 16 vCPUs (AMD EPYC).", "Together these used 57 vCPU-hours."]}}